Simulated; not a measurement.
{"material": "amorphous SiO₂/largely crystalline HfO₂ with an oxide layer of 75% B and 25% Sm", "family": "dipole layers between amorphous silica and largely crystalline hafnia", "design": {"dopant": "Sm", "codopant": "B", "share": 75}, "added_cations_1e14_per_cm2": {"B": 5.44, "Sm": 1.81}, "method": "Learned potentials made this structure. NEP89 quenched the two films, and PET-MAD relaxed them, and then, with every mass set to 25 u, melted the middle of the stack at 5000 K, held it at 3200 K for 4.5 ps, cooled it to 1400 K in 9 ps and then to 100 K, and relaxed it. r²SCAN in our DFT code at 500 eV (PAW, Γ point, dipole correction) then relaxed it for up to 12 steps, towards 0.12 eV/Å. Atoms tagged 0 stayed where the potentials put them, and those tagged 2 moved as one body. The undoped stacks' and crystalline oxides' values were calculated beforehand in our DFT code, with the same PAW files. A threshold shift is the vacuum step of a blank, which is the same stack with a layer of HfO₂, less this stack's. The learned potential is poor for open 4f shells, so it melted Y in place of Sm, and only the DFT relaxation tells the two apart. There Sm is trivalent, with its 4f electrons held in the core, so their levels are left out of the gap.", "check_against_measurements": "This method missed its check: for six elements, differences between mean shifts were 0.32 V off, where 0.25 was allowed and predicting no change gives 0.44. That supports a large change's direction, and not its size. The other quantities are unchecked. No measured shift was compared for B. No measured shift was compared for Sm.", "limits": "There is no silicon channel, gate metal or fixed charge, and the layer was put at the interface by hand. The potentials have no explicit long-range electrostatics. PET-MAD's energies favour large dipoles more than r²SCAN's do, so it probably exaggerates differences between layers. The slab's free faces can set its gap. The melt's height is fixed by an assumed volume for each oxide, which the added thickness mostly repeats.", "note": "This is one small glass. Its step scatters from glass to glass by 0.6 to 1.2 V, depending on the layer, so only the mean of many is a prediction. A state's shares are as our DFT code divides it among the atoms, and another division would give other shares.", "caution": "Some of these results are doubtful; see the notes after them.", "zero_of_the_shifts": "The blank only adds HfO₂ to HfO₂, which should shift nothing, yet its vacuum step lies 0.26 ± 0.05 V from that of the stack with no layer, for an unknown cause. So the zero of these shifts is unsure by about that much, and those from the blank were mostly more negative than the measured ones. This layer's mean shift is negative from the blank and positive from the stack with no layer, so the calculation doesn't show which way it moves a threshold.", "threshold_shift_of_all_cells_V": {"mean": -0.208, "standard_error": 0.078, "cells": 127, "mean_from_the_stack_with_no_layer": 0.052}, "r2SCAN": {"vacuum_step_hafnia_less_silica_eV": -0.913, "slab_gap_eV": 4.064, "highest_filled_state_shares": {"O": 0.94, "Si": 0.01, "Hf": 0.01, "B": 0.02, "Sm": 0.02}, "lowest_empty_state_shares": {"O": 0.39, "Si": 0.0, "Hf": 0.29, "B": 0.05, "Sm": 0.26}, "threshold_shift_V": -0.992, "largest_force_left_eV_per_angstrom": 0.103, "dopants": {"B": {"effective_coordination_number": 2.95, "oxygen_bond_angstrom": 1.376, "share_of_its_oxygens_on_Si": 0.35, "share_of_its_oxygens_on_Hf": 0.41}, "Sm": {"effective_coordination_number": 5.29, "oxygen_bond_angstrom": 2.329, "share_of_its_oxygens_on_Si": 0.18, "share_of_its_oxygens_on_Hf": 0.64}}, "Si_O_Si_bridges": 44, "oxygens_on_one_Si": 8, "O_O_bonds": 0}, "structure_from_the_learned_potentials": {"cell_angstrom": [10.5, 10.5, 29.0], "elements": "O O O O O Si O Si O O O O Si O Si O Si O Si O O O O Si O Si Si Si O Si O O O Si O Si Si O Si Si O O Si O O Si O Si O O O O O O O Si Si O O O O Si O O O O O O Si O O Si O Hf O O O O Hf Hf O O Hf O O Hf O O Hf O Hf O O O O O Hf O Hf O O O O O O O Hf O O O Hf Hf Hf O O Hf O Hf Hf O O O Hf Hf Hf O O O O O O Hf Hf Hf O O Hf O O O O O O Hf O O B O O Sm O O O O B O O B O B O Sm B B", "tags": "00010111010101100110000000010110111000000010110111001100010111111011110112222121121122112121222212112222122121122112121222111122211211121111121211111111111111111111", "positions_angstrom": [[1.98, 3.914, 8.035], [7.871, 2.614, 8.153], [5.545, 5.747, 6.657], [5.503, 8.532, 10.68], [4.013, 0.08, 6.077], [1.977, 1.478, 11.958], [4.836, 5.391, 10.745], [1.918, 4.217, 11.298], [9.98, 6.447, 5.275], [6.307, 0.61, 11.592], [4.756, 4.007, 8.425], [4.526, 10.461, 15.233], [0.583, 4.335, 8.765], [7.287, 9.942, 9.406], [4.16, 8.872, 11.556], [0.914, 9.46, 9.015], [7.845, 2.907, 6.538], [1.325, 2.972, 12.122], [2.11, 10.393, 9.593], [8.814, 4.104, 6.017], [8.344, 1.584, 5.703], [6.611, 7.559, 8.334], [1.002, 4.284, 5.622], [5.262, 9.753, 6.693], [1.362, 9.98, 6.501], [8.335, 0.04, 6.225], [10.143, 5.045, 6.116], [7.674, 0.196, 10.781], [5.351, 8.254, 6.07], [6.579, 5.573, 13.767], [8.52, 9.566, 11.6], [2.798, 0.661, 8.329], [9.914, 5.578, 12.306], [6.236, 2.557, 14.546], [3.601, 1.409, 11.805], [9.176, 7.733, 5.914], [5.084, 4.227, 6.855], [10.095, 8.07, 7.21], [2.203, 3.553, 6.447], [0.196, 9.522, 7.566], [6.27, 3.27, 6.287], [4.989, 9.603, 8.28], [5.177, 1.752, 11.814], [9.394, 0.018, 7.48], [8.486, 1.593, 10.493], [4.571, 3.961, 9.996], [2.123, 1.965, 6.142], [4.085, 5.957, 12.065], [7.481, 1.511, 14.37], [5.33, 2.472, 13.25], [6.756, 10.362, 6.564], [8.835, 9.25, 5.296], [3.523, 7.432, 11.898], [4.419, 9.617, 12.97], [10.26, 2.956, 8.938], [2.582, 0.539, 6.729], [6.294, 7.138, 6.787], [3.142, 9.559, 10.505], [7.734, 7.048, 6.106], [5.013, 5.858, 13.402], [8.504, 4.352, 10.29], [8.59, 5.606, 11.362], [7.33, 5.432, 12.375], [3.059, 3.572, 10.352], [1.376, 0.937, 10.567], [10.331, 5.324, 7.718], [5.522, 2.827, 10.641], [0.935, 4.964, 10.226], [8.734, 2.874, 9.514], [6.717, 4.146, 14.581], [3.7, 4.014, 6.039], [6.103, 8.852, 9.207], [4.46, 9.574, 18.18], [1.824, 7.185, 22.197], [5.321, 0.502, 23.725], [0.073, 0.815, 21.898], [5.32, 3.309, 23.662], [1.153, 5.383, 16.655], [8.824, 1.935, 22.192], [5.069, 0.594, 17.049], [10.284, 0.244, 18.545], [1.821, 0.502, 23.72], [3.463, 3.253, 19.541], [8.538, 2.695, 17.312], [5.325, 8.562, 23.671], [5.324, 7.186, 22.201], [0.102, 2.942, 15.061], [7.061, 0.075, 16.272], [3.574, 9.85, 23.296], [1.707, 7.372, 20.096], [0.075, 9.852, 23.294], [8.545, 5.394, 16.19], [3.573, 0.816, 21.904], [8.824, 5.749, 23.722], [5.319, 5.748, 23.724], [7.077, 8.594, 21.719], [1.744, 0.861, 18.148], [0.073, 6.068, 21.902], [0.492, 1.074, 14.885], [5.218, 2.486, 20.164], [1.822, 5.748, 23.718], [3.573, 6.069, 21.902], [1.82, 3.309, 23.657], [7.073, 6.07, 21.909], [1.951, 9.73, 19.341], [3.567, 3.338, 21.707], [0.071, 4.598, 23.287], [5.368, 7.502, 19.956], [0.073, 8.589, 21.716], [3.609, 1.808, 18.026], [0.179, 3.301, 19.621], [3.569, 4.599, 23.288], [5.322, 1.934, 22.195], [8.92, 2.19, 20.04], [1.85, 4.563, 19.673], [7.074, 9.852, 23.3], [6.907, 4.65, 18.817], [1.822, 1.934, 22.189], [8.439, 0.701, 17.785], [1.826, 8.56, 23.666], [8.822, 3.31, 23.661], [0.068, 3.34, 21.704], [10.016, 4.018, 16.619], [7.272, 7.72, 19.168], [1.045, 6.137, 18.521], [8.168, 9.439, 18.893], [7.071, 3.343, 21.709], [7.073, 0.82, 21.911], [8.825, 8.561, 23.674], [4.233, 4.706, 18.323], [3.092, 6.835, 17.988], [7.071, 4.599, 23.293], [7.082, 2.931, 19.592], [3.525, 8.369, 19.463], [8.945, 7.285, 20.092], [8.828, 0.503, 23.722], [10.415, 8.918, 19.526], [1.832, 2.009, 20.05], [6.607, 1.298, 18.426], [3.264, 8.495, 14.754], [1.437, 0.651, 13.22], [3.582, 8.592, 21.715], [2.705, 5.143, 12.384], [8.824, 7.188, 22.202], [0.696, 6.611, 14.014], [1.664, 0.417, 16.243], [7.872, 0.597, 15.304], [7.253, 7.097, 17.228], [4.308, 5.738, 16.25], [6.138, 4.512, 16.87], [9.743, 7.946, 12.724], [8.476, 7.19, 10.845], [9.201, 0.341, 15.582], [0.723, 2.656, 17.788], [4.04, 9.513, 14.353], [0.133, 7.819, 17.975], [9.947, 4.86, 18.651], [8.904, 8.234, 11.686], [7.073, 6.676, 14.866], [10.314, 6.705, 13.04], [5.566, 2.492, 16.013], [2.412, 6.653, 15.189], [3.858, 5.766, 17.53], [7.747, 6.488, 16.102]]}, "structure_after_r2SCAN": {"cell_angstrom": [10.5, 10.5, 29.0], "elements": "O O O O O Si O Si O O O O Si O Si O Si O Si O O O O Si O Si Si Si O Si O O O Si O Si Si O Si Si O O Si O O Si O Si O O O O O O O Si Si O O O O Si O O O O O O Si O O Si O Hf O O O O Hf Hf O O Hf O O Hf O O Hf O Hf O O O O O Hf O Hf O O O O O O O Hf O O O Hf Hf Hf O O Hf O Hf Hf O O O Hf Hf Hf O O O O O O Hf Hf Hf O O Hf O O O O O O Hf O O B O O Sm O O O O B O O B O B O Sm B B", "tags": "00010111010101100110000000010110111000000010110111001100010111111011110112222121121122112121222212112222122121122112121222111122211211121111121211111111111111111111", "positions_angstrom": [[1.98, 3.914, 8.035], [7.871, 2.614, 8.153], [5.545, 5.747, 6.657], [5.508, 8.506, 10.657], [4.013, 0.08, 6.077], [2.012, 1.418, 11.952], [4.9, 5.312, 10.742], [1.942, 4.165, 11.301], [9.98, 6.447, 5.275], [6.333, 0.531, 11.561], [4.756, 4.007, 8.425], [4.576, 10.221, 15.244], [0.583, 4.335, 8.765], [7.306, 9.921, 9.376], [4.156, 8.805, 11.53], [0.914, 9.46, 9.015], [7.845, 2.907, 6.538], [1.383, 2.92, 12.144], [2.119, 10.374, 9.59], [8.814, 4.104, 6.017], [8.344, 1.584, 5.703], [6.611, 7.559, 8.334], [1.002, 4.284, 5.622], [5.262, 9.753, 6.693], [1.362, 9.98, 6.501], [8.335, 0.04, 6.225], [10.143, 5.045, 6.116], [7.709, 0.159, 10.755], [5.351, 8.254, 6.07], [6.602, 5.422, 13.771], [8.561, 9.53, 11.56], [2.798, 0.661, 8.329], [9.872, 5.529, 12.316], [6.284, 2.382, 14.499], [3.628, 1.33, 11.74], [9.176, 7.733, 5.914], [5.084, 4.227, 6.855], [10.095, 8.07, 7.21], [2.203, 3.553, 6.447], [0.196, 9.522, 7.566], [6.27, 3.27, 6.287], [4.989, 9.603, 8.28], [5.2, 1.664, 11.776], [9.394, 0.018, 7.48], [8.505, 1.564, 10.475], [4.601, 3.895, 9.991], [2.123, 1.965, 6.142], [4.148, 5.88, 12.043], [7.526, 1.333, 14.322], [5.338, 2.341, 13.225], [6.756, 10.362, 6.564], [8.835, 9.25, 5.296], [3.567, 7.338, 11.844], [4.418, 9.517, 12.952], [10.26, 2.956, 8.938], [2.582, 0.539, 6.729], [6.294, 7.138, 6.787], [3.123, 9.487, 10.487], [7.734, 7.048, 6.106], [5.015, 5.728, 13.424], [8.491, 4.33, 10.274], [8.563, 5.573, 11.358], [7.284, 5.376, 12.335], [3.085, 3.54, 10.352], [1.388, 0.922, 10.556], [10.331, 5.324, 7.718], [5.546, 2.745, 10.605], [0.956, 4.928, 10.242], [8.736, 2.858, 9.512], [6.791, 3.964, 14.496], [3.7, 4.014, 6.039], [6.108, 8.85, 9.198], [4.572, 9.355, 18.186], [1.93, 6.913, 22.18], [5.427, 0.23, 23.708], [0.179, 0.544, 21.881], [5.426, 3.038, 23.645], [1.34, 5.087, 16.56], [8.93, 1.663, 22.175], [5.152, 0.384, 17.035], [10.369, -0.073, 18.51], [1.927, 0.231, 23.703], [3.599, 2.99, 19.514], [8.539, 2.56, 17.203], [5.431, 8.291, 23.654], [5.43, 6.914, 22.184], [0.265, 2.701, 15.038], [7.13, -0.103, 16.239], [3.68, 9.579, 23.279], [1.811, 7.111, 20.058], [0.181, 9.581, 23.277], [8.702, 5.212, 16.106], [3.679, 0.545, 21.887], [8.93, 5.478, 23.705], [5.425, 5.477, 23.707], [7.183, 8.322, 21.702], [1.813, 0.597, 18.151], [0.179, 5.797, 21.885], [0.593, 0.83, 14.885], [5.32, 2.177, 20.156], [1.928, 5.477, 23.701], [3.679, 5.798, 21.885], [1.926, 3.038, 23.64], [7.179, 5.798, 21.892], [2.054, 9.47, 19.326], [3.673, 3.067, 21.69], [0.177, 4.327, 23.27], [5.47, 7.252, 19.953], [0.179, 8.318, 21.699], [3.671, 1.573, 17.99], [0.3, 3.099, 19.604], [3.675, 4.327, 23.271], [5.428, 1.663, 22.178], [9.037, 1.917, 19.978], [1.986, 4.304, 19.603], [7.18, 9.58, 23.283], [7.099, 4.446, 18.996], [1.928, 1.662, 22.172], [8.548, 0.506, 17.754], [1.932, 8.289, 23.649], [8.928, 3.039, 23.644], [0.174, 3.068, 21.687], [10.144, 3.794, 16.574], [7.361, 7.498, 19.161], [1.252, 5.885, 18.414], [8.176, 9.222, 18.785], [7.177, 3.072, 21.692], [7.179, 0.548, 21.894], [8.931, 8.29, 23.657], [4.437, 4.437, 18.355], [3.3, 6.55, 18.004], [7.177, 4.328, 23.276], [7.188, 2.674, 19.638], [3.649, 8.112, 19.438], [9.045, 7.081, 20.07], [8.934, 0.232, 23.704], [10.55, 8.616, 19.495], [1.925, 1.768, 20.019], [6.706, 1.112, 18.379], [3.423, 8.196, 14.697], [1.517, 0.538, 13.186], [3.688, 8.321, 21.698], [2.753, 5.08, 12.399], [8.93, 6.917, 22.185], [0.714, 6.551, 13.981], [1.766, 0.177, 16.233], [7.928, 0.439, 15.278], [7.365, 6.821, 17.222], [4.533, 5.449, 16.266], [6.466, 4.234, 16.936], [9.754, 7.906, 12.709], [8.461, 7.154, 10.843], [9.263, 0.196, 15.56], [0.697, 2.35, 17.78], [4.112, 9.292, 14.346], [0.257, 7.535, 17.938], [10.117, 4.645, 18.573], [8.917, 8.194, 11.67], [7.163, 6.493, 14.854], [10.312, 6.659, 13.034], [5.624, 2.276, 15.957], [2.643, 6.216, 14.915], [4.078, 5.488, 17.534], [7.868, 6.288, 16.066]]}, "notes_on_the_results": {"known_limit": "Where our DFT code holds a lanthanide's 4f shell in the core, it uses pslibrary's PAW files with an added f projector. That projector was set by agreement with VASP, so a repeat in VASP isn't wholly independent. "}, "run_times": ["melt and quench of 2 cells with the learned potential PET-MAD, 64 runs (164 atoms): 2,184 to 7,458 s each on 4 vCPUs (AMD EPYC, Intel Xeon).", "r²SCAN relaxation in our DFT code, 128 runs (164 atoms): 127 to 865 s each on 16 vCPUs (AMD EPYC, Intel Xeon).", "HSE06 single point in our DFT code, 4 runs (164 atoms): 640 to 742 s each on 16 vCPUs (AMD EPYC, Intel Xeon)."]}